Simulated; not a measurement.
{"material": "BaCuN", "space_group": "C2/c (15)", "method": "Plane-wave PAW DFT in our DFT code, on a perfect, fully ordered crystal, which may really be disordered, or stable only at another pressure or temperature. The main method, r²SCAN, relaxed it at 0 K within its space group, and searched its primitive cell for a lower electronic or magnetic state. Its Fermi surface is in r²SCAN, PBEsol, LAK (the meta-GGA of Lebeda, Aschebrock and Kümmel), HSE06 and r²SCAN with spin–orbit coupling, all from that structure and any moments, with no further search. Spin–orbit coupling is left out unless it's named. The interpolated bands were cut into sheets at a row of energies, for a thermal mean at 295 K, and Chambers's formula was summed over the electrons' semiclassical orbits on them, without magnetic breakdown. Except in any section on phonons, the scattering isn't calculated. Every state is assumed to have either the same mean free path λ or the same relaxation time, whose size then cancels from the weak-field Hall coefficient. The Hall tensors for assumed scattering in r²SCAN, PBEsol, LAK and r²SCAN with spin–orbit coupling, at 295 K, and any bands' parts of them, come instead from further runs, in which our own code summed the weak-field limit of Chambers's formula over the sheets' triangles, with no orbits. Those sheets were cut at the usual accuracy.", "definitions": "The Hall tensor R is that of E = (R B) × J, and is negative for electrons. Its mean is a third of its trace. The Hall density is 1/|eR|, from that mean, and counts the carriers only for a single round pocket. ρλ is the resistivity times an equal path, and its mean is that of the mean conductivity. The Hall mobility is the size of the mean R over the mean resistivity, so in an anisotropic metal it mixes directions. It's left out where the anisotropy is extreme, or puts it above the mobility for every choice of axes. The ballistic conductance is per area of the named plane. x lies along a, y in the plane of a and b, and z at right angles to both.", "tests": "Our tests, as shares of a Hall tensor's largest component (or of 0.5e-10 m³/C, if that is more), for assumed scattering: in the main method, finer meshes and sheets moved about 4,000 metals' tensors at 0 K by a median 0.3%, about one in 100 by over 10%, and the worst by 56%. Our own sum over the triangles stands in for the orbits where the usual sheets failed, where ρλ differs over tenfold between directions, or where the tensors at 0 and 295 K lie very far apart. In PBEsol, VASP with BoltzTraP2 repeated 131 cells of up to 8 atoms within a median 2.5% for equal paths and 5% for equal times, though a tenth were over about 20% off, and the worst 73%. The finer settings moved the mean transverse magnetoresistance at 100 T nm by a median 0.3% of itself and up to 20%, where it's over 0.001%. HSE06's k-mesh is twice as coarse as the others', and neither it nor the phonons' meshes were tested.", "lab_check": "Our Hall coefficients missed their lab check, which was fixed beforehand for equal paths. In 15 nonmagnetic compounds at room temperature, two of them silicides and none an aluminide, the main method's differed from the measured ones by a median 59%, with one sign wrong, and 5 of 14 elements' signs were wrong too. For equal times the compounds' differed by 57%, with no sign wrong. With the phonons' own scattering they differed by 39%, with no sign wrong, in the 14 that gave a value. Most of the measurements are of films or were read off figures, and three doubtful ones were left out. Other studies of three of our worst misses, which we looked for only afterwards, differ from those used by up to tenfold and lie nearer to ours, so these figures may overstate our errors up to twofold.", "doubts": ["Some of these results are doubtful; see the notes after them."], "with_the_phonons'_scattering": "Its phonons weren't calculated, so its stability is unchecked too.", "Hall_coefficient_at_295_K_for_assumed_scattering_1e-10_m3_C": {"r²SCAN": {"equal_mean_free_paths": {"xx": -136.0, "xz": -180.0, "yy": -265.0, "zx": -101.0, "zz": -880.0, "mean": -427.0}, "equal_relaxation_times": {"xx": -1970.0, "xz": -68.6, "yy": -1750.0, "zx": -32.6, "zz": -2320.0, "mean": -2020.0}}, "PBEsol": {"equal_mean_free_paths": {"xx": -138.0, "xz": 42.8, "yy": 229.0, "zx": 42.4, "zz": -216.0, "mean": -41.5}, "equal_relaxation_times": {"xx": -886.0, "xz": 48.6, "yy": -368.0, "zx": 30.9, "zz": -898.0, "mean": -717.0}}, "LAK": {"equal_mean_free_paths": {"xx": -724.0, "xz": -469.0, "yy": -1870.0, "zx": -283.0, "zz": -2250.0, "mean": -1620.0}, "equal_relaxation_times": {"xx": -3860.0, "xz": -236.0, "yy": -4450.0, "zx": -122.0, "zz": -4700.0, "mean": -4340.0}}, "r²SCAN with spin–orbit coupling": {"equal_mean_free_paths": {"xx": -127.0, "xz": -189.0, "yy": -268.0, "zx": -106.0, "zz": -931.0, "mean": -442.0}, "equal_relaxation_times": {"xx": -1990.0, "xz": -75.3, "yy": -1780.0, "zx": -36.6, "zz": -2370.0, "mean": -2050.0}}}, "no_result": {"HSE06": "It has a gap, or at least no Fermi surface that could be resolved at 0 K."}, "its_mean_for_equal_paths": {"sign": "All 4 methods with a value have it negative, though they share that assumption.", "range_across_methods_1e-10_m3_C": 1580.0, "as_percent_of_their_mean_size": 250.0}, "from_that_mean": {"r²SCAN": {"sign": "as of electrons", "Hall_density_1e22_per_cm3": 0.0146, "Hall_density_per_atom": 0.00302, "Hall_mobility_for_each_nm_of_path_cm2_V_s": 3.66}, "PBEsol": {"sign": "as of electrons", "Hall_density_1e22_per_cm3": 0.151, "Hall_density_per_atom": 0.0311, "Hall_mobility_for_each_nm_of_path_cm2_V_s": 0.648}, "LAK": {"sign": "as of electrons", "Hall_density_1e22_per_cm3": 0.00386, "Hall_density_per_atom": 0.000798, "Hall_mobility_for_each_nm_of_path_cm2_V_s": 8.35}, "r²SCAN with spin–orbit coupling": {"sign": "as of electrons", "Hall_density_1e22_per_cm3": 0.0141, "Hall_density_per_atom": 0.00292, "Hall_mobility_for_each_nm_of_path_cm2_V_s": 3.62}}, "by_band_in_r²SCAN_for_equal_paths": {"about": "The bands near the Fermi level, upwards in energy, but for those with next to no part. Two that a screw axis sticks together on a face of the zone count as one.", "bands": [{"percent_of_the_conductivity": 0.0, "part_of_the_mean_Hall_coefficient_1e-10_m3_C": 0.341}, {"percent_of_the_conductivity": 44.8, "part_of_the_mean_Hall_coefficient_1e-10_m3_C": 862.0}, {"percent_of_the_conductivity": 55.1, "part_of_the_mean_Hall_coefficient_1e-10_m3_C": -1290.0}]}, "magnetoresistance": {"about": "The rise of the resistivity in a field, in % and to no finer than 0.001, for equal paths. It depends only on the field times the path. A mean is over fields and currents along x, y and z. These values have no lab check.", "transverse_mean": {"r²SCAN": {"100 T nm": 5.4, "1000 T nm": 210.0}, "PBEsol": {"100 T nm": 5.6, "1000 T nm": 190.0}, "LAK": {"100 T nm": 5.0, "1000 T nm": 230.0}, "r²SCAN with spin–orbit coupling": {"100 T nm": 4.8, "1000 T nm": 210.0}}, "longitudinal_mean": {"r²SCAN": {"100 T nm": 1.6, "1000 T nm": 11.0}, "PBEsol": {"100 T nm": 2.1, "1000 T nm": 18.0}, "LAK": {"100 T nm": 0.83, "1000 T nm": 5.2}, "r²SCAN with spin–orbit coupling": {"100 T nm": 1.1, "1000 T nm": 9.6}}, "in_r²SCAN_at_100_T_nm": {"field along x": {"current along x": 1.4, "current along y": 6.8, "current along z": 4.3}, "field along y": {"current along x": 8.0, "current along y": 2.8, "current along z": 7.8}, "field along z": {"current along x": 2.2, "current along y": 3.0, "current along z": 0.51}}}, "Fermi_surface": {"r²SCAN": {"rho_lambda_1e-16_ohm_m2": {"xx": 1020.0, "xz": -125.0, "yy": 2180.0, "zx": -125.0, "zz": 907.0, "mean": 1170.0}, "mean_speed_1e5_m_s": 2.24, "ballistic_conductance_1e15_S_m2": {"(001)": 0.0075, "(100)": 0.00733, "(010)": 0.00404, "(110)": 0.00481, "(101)": 0.00792, "(011)": 0.00552, "(111)": 0.00611}}, "PBEsol": {"rho_lambda_1e-16_ohm_m2": {"xx": 520.0, "xz": -35.3, "yy": 950.0, "zx": -35.3, "zz": 590.0, "mean": 640.0}, "mean_speed_1e5_m_s": 2.09, "ballistic_conductance_1e15_S_m2": {"(001)": 0.0121, "(100)": 0.0134, "(010)": 0.00835, "(110)": 0.00977, "(101)": 0.0129, "(011)": 0.0102, "(111)": 0.011}}, "LAK": {"rho_lambda_1e-16_ohm_m2": {"xx": 1780.0, "xz": -275.0, "yy": 3770.0, "zx": -275.0, "zz": 1460.0, "mean": 1930.0}, "mean_speed_1e5_m_s": 2.3, "ballistic_conductance_1e15_S_m2": {"(001)": 0.00467, "(100)": 0.00441, "(010)": 0.00242, "(110)": 0.00285, "(101)": 0.00494, "(011)": 0.00333, "(111)": 0.00373}}, "r²SCAN with spin–orbit coupling": {"rho_lambda_1e-16_ohm_m2": {"xx": 1060.0, "xz": -124.0, "yy": 2270.0, "zx": -124.0, "zz": 956.0, "mean": 1220.0}, "mean_speed_1e5_m_s": 2.17, "ballistic_conductance_1e15_S_m2": {"(001)": 0.00713, "(100)": 0.00702, "(010)": 0.00387, "(110)": 0.00461, "(101)": 0.00753, "(011)": 0.00526, "(111)": 0.00582}}}, "at_0_K": {"Hall_coefficient_1e-10_m3_C": {"r²SCAN": {"equal_mean_free_paths": {"xx": -34300.0, "xz": 10700.0, "yy": 33000.0, "zx": 7470.0, "zz": -3600.0, "mean": -1640.0}, "equal_relaxation_times": {"xx": -65500.0, "xz": 15600.0, "yy": 37100.0, "zx": 8320.0, "zz": -19800.0, "mean": -16100.0}}, "PBEsol": {"equal_mean_free_paths": {"xx": -5650.0, "xz": 2380.0, "yy": 5990.0, "zx": 1650.0, "zz": -936.0, "mean": -197.0}, "equal_relaxation_times": {"xx": -9710.0, "xz": 3170.0, "yy": 4870.0, "zx": 1710.0, "zz": -3170.0, "mean": -2670.0}}, "LAK": {"equal_mean_free_paths": {"xx": -332000.0, "xz": 112000.0, "yy": 306000.0, "zx": 89000.0, "zz": -32700.0, "mean": -19400.0}, "equal_relaxation_times": {"xx": -636000.0, "xz": 156000.0, "yy": 401000.0, "zx": 90700.0, "zz": -208000.0, "mean": -147000.0}}, "HSE06": "It has a gap, or at least no Fermi surface that could be resolved at 0 K.", "r²SCAN with spin–orbit coupling": {"equal_mean_free_paths": {"xx": -300000.0, "xz": 91700.0, "yy": 320000.0, "zx": 61300.0, "zz": -32400.0, "mean": -4310.0}, "equal_relaxation_times": {"xx": -437000.0, "xz": 116000.0, "yy": 246000.0, "zx": 67100.0, "zz": -108000.0, "mean": -99800.0}}}, "largest_change_of_a_component_with_finer_meshes_and_sheets_in_r²SCAN": {"equal_mean_free_paths": {"1e-10_m3_C": 110.0, "percent_of_the_largest_component": 0.3}, "equal_relaxation_times": {"1e-10_m3_C": 51.0, "percent_of_the_largest_component": 0.1}}}, "copper_calculated_likewise": {"Hall_coefficient_at_295_K_1e-10_m3_C": {"with_the_phonons'_scattering": {"r²SCAN": -0.399, "PBEsol": -0.389, "RPBE": -0.477}, "equal_mean_free_paths": {"r²SCAN": -0.357, "PBEsol": -0.358, "LAK": -0.35, "HSE06": -0.375}, "equal_relaxation_times": {"r²SCAN": -0.452, "PBEsol": -0.453, "LAK": -0.444, "HSE06": -0.472}}, "transverse_magnetoresistance_at_100_T_nm_percent": {"r²SCAN": 0.027, "PBEsol": 0.027, "LAK": 0.027, "HSE06": 0.028}}, "structure_in_r²SCAN": {"conventional_cell": {"lengths_A": [14.4005, 5.5761, 9.4962], "angles_deg": [90.0, 102.79, 90.0]}, "primitive_vectors_A": [[7.2003, -2.7881, 0.0], [7.2003, 2.7881, 0.0], [-2.1021, 0.0, 9.2606]], "fractional_sites": [["Ba", 0.7175, 0.2825, 0.25], ["Ba", 0.2825, 0.7175, 0.75], ["Ba", 0.93, 0.4069, 0.6292], ["Ba", 0.5931, 0.07, 0.8708], ["Ba", 0.07, 0.5931, 0.3708], ["Ba", 0.4069, 0.93, 0.1292], ["Cu", 0.0, 0.5, 0.0], ["Cu", 0.5, 0.0, 0.5], ["Cu", 0.8428, 0.3059, 0.9413], ["Cu", 0.6941, 0.1572, 0.5587], ["Cu", 0.1572, 0.6941, 0.0587], ["Cu", 0.3059, 0.8428, 0.4413], ["N", 0.0, 0.0, 0.0], ["N", 0.0, 0.0, 0.5], ["N", 0.7015, 0.6159, 0.8941], ["N", 0.3841, 0.2985, 0.6059], ["N", 0.2985, 0.3841, 0.1059], ["N", 0.6159, 0.7015, 0.3941]]}, "notes_on_the_results": {"doubts": ["In r²SCAN, PBEsol, LAK and r²SCAN with spin–orbit coupling its Fermi surface is small, so a slight shift of its bands or slight doping could change these values greatly.", "It has a gap, or nearly one, in HSE06, so it may be no metal. A hybrid's coarse mesh can open a false gap.", "In r²SCAN its bands' parts of the mean Hall coefficient for equal paths nearly cancel, so unequal scattering could change even its sign.", "In r²SCAN its ρλ differs 2.6-fold between directions, so a polycrystal's Hall coefficient can lie far from this mean."]}, "run_times": ["r²SCAN relaxation of the crystal, with a search for lower electronic states, in our DFT code (18 atoms): 581 s on 32 vCPUs (AMD EPYC).", "r²SCAN Fermi sheets at 295 K, with their orbits in a magnetic field, in our DFT code (18 atoms): 84 s on 16 vCPUs (AMD EPYC).", "r²SCAN Fermi sheets at 0 K, with their orbits in a magnetic field, in our DFT code, 2 runs (18 atoms): 254 to 406 s each on 16 vCPUs (Intel Xeon).", "PBEsol Fermi sheets at 295 K, with their orbits in a magnetic field, in our DFT code (18 atoms): 218 s on 16 vCPUs (Intel Xeon).", "PBEsol Fermi sheets at 0 K, with their orbits in a magnetic field, in our DFT code (18 atoms): 118 s on 16 vCPUs (Intel Xeon).", "LAK Fermi sheets at 295 K, with their orbits in a magnetic field, in our DFT code (18 atoms): 107 s on 16 vCPUs (AMD EPYC).", "LAK Fermi sheets at 0 K, with their orbits in a magnetic field, in our DFT code (18 atoms): 219 s on 16 vCPUs (Intel Xeon).", "HSE06 Fermi sheets at 295 K, with their orbits in a magnetic field, in our DFT code (18 atoms): 1,791 s on 16 vCPUs (Intel Xeon).", "HSE06 Fermi sheets at 0 K, with their orbits in a magnetic field, in our DFT code (18 atoms): 571 s on 16 vCPUs (AMD EPYC).", "r²SCAN with spin–orbit coupling Fermi sheets at 295 K, with their orbits in a magnetic field, in our DFT code (18 atoms): 1,740 s on 16 vCPUs (Intel Xeon).", "r²SCAN with spin–orbit coupling Fermi sheets at 0 K, with their orbits in a magnetic field, in our DFT code (18 atoms): 649 s on 16 vCPUs (AMD EPYC 9755).", "r²SCAN Fermi sheets at 295 K, for the sum over their triangles, in our DFT code (18 atoms): 195 s on 16 vCPUs (AMD EPYC).", "PBEsol Fermi sheets at 295 K, for the sum over their triangles, in our DFT code (18 atoms): 228 s on 16 vCPUs (AMD EPYC).", "LAK Fermi sheets at 295 K, for the sum over their triangles, in our DFT code (18 atoms): 566 s on 16 vCPUs (Intel Xeon).", "r²SCAN with spin–orbit coupling Fermi sheets at 295 K, for the sum over their triangles, in our DFT code, in which at least one calculation stopped for want of memory: 176 s on 16 vCPUs (AMD EPYC).", "r²SCAN with spin–orbit coupling Fermi sheets at 295 K, for the sum over their triangles, in our DFT code (18 atoms): 555 s on 32 vCPUs (AMD EPYC)."]}